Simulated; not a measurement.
{"formula": "Co4AlGe", "space_group": "Pmc2_1", "property": "plasma frequency and Fermi velocity", "method": {"name": "r²SCAN", "program": "The DFT code and BoltzTraP2 26.3.1", "known_error": "In our tests on 28 metals, its plasma frequencies missed the measured ones by 13% in the median and were mostly too high, most of all in the magnets Fe and FeSn, at 1.7 and 2.6 times the measured."}, "notes": ["BoltzTraP2 interpolated the bands from 630 irreducible k-points. The sums over the Fermi surface are at 300 K, without spin–orbit coupling. The plasma frequency is Drude's, unscreened. All electrons are taken to have one mean free path λ, which isn't calculated. Correlations that make electrons heavier are left out.", "These are the figures of the magnetic order that is given, and can change much with that order.", "The remaining notes are on the crystal's structure and ground state.", "r²SCAN puts the magnetic metals Cr, Fe and Co too low in energy beside many of their compounds, so one that has been made can seem unstable, most of all where that element is among its competing phases.", "r²SCAN can give a metal moments that are too large, or that the real one lacks, and can choose the wrong order."], "values": {"plasma_frequency_eV": 3.51, "rms_fermi_velocity_1e5_m_per_s": 3.13, "resistivity_times_mean_free_path_1e-16_ohm_m2": 15.4, "lowest_plasma_frequency_eV": 2.77, "highest_plasma_frequency_eV": 4.04, "resistivity_times_mean_free_path_along_best_axis_1e-16_ohm_m2": 10.8, "resistivity_times_mean_free_path_along_worst_axis_1e-16_ohm_m2": 27.9, "spin_polarisation_of_current_percent": 62}, "structure": {"cell": {"a": 3.866, "b": 7.274, "c": 4.903}, "sites": [["Co", "2a", 0, 0.0162, 0], ["Co", "2a", 0, 0.3134, 0.383], ["Co", "2b", 0.5, 0.162, 0.718], ["Co", "2b", 0.5, 0.5004, 0.5938], ["Al", "2a", 0, 0.356, 0.8653], ["Ge", "2b", 0.5, 0.1759, 0.2238]], "relaxed_in": "r²SCAN", "starting_structure": "a guess, made by putting other elements into another crystal's structure, and relaxing or resizing it with learned potentials"}, "ground_state": {"method": "r²SCAN", "program": "dft", "energy_above_hull_meV_per_atom": 121, "magnetic_order": "ferromagnetic"}, "notes_on_the_results": {"notes": ["The plasma frequency is 4.04 eV along a, 3.59 along c and 2.77 along b, with a root mean square of 3.51.", "The resistivity times λ is 10.8 × 10⁻¹⁶ Ω m² along a, 15.1 along c and 27.9 along b, with a harmonic mean of 15.4.", "The mean plasma frequency is 3.15 eV for the majority spin and 1.54 eV for the minority spin, which add in squares. In these sums the two spins have 0.18 and 0.37 states per eV and atom, with root-mean-square velocities of 4.91 and 1.67 × 10⁵ m/s. With one relaxation time, the current's spin polarisation is 62%, in favour of the majority spin."]}, "run_times": {"this_property": ["r²SCAN single point with band energies, 6 runs (12 atoms, 640 k-points, spin-polarised): from 64 s (bands at 105 k-points) to 83 s (bands at 320 k-points) on 16 vCPUs (AMD EPYC), summing to 7.5 min.", "BoltzTraP2, band interpolation and Boltzmann transport, 3 runs (12 atoms, 20 bands): from 14 s (260 irreducible k-points) to 19 s (105 irreducible k-points) on 4 vCPUs (AMD EPYC), summing to 49 s.", "Together these used 2.1 vCPU-hours."]}}